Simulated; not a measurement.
{"formula": "Ca2Ge3O8", "space_group": "C2/m", "property": "point defect", "of": {"defect": "La on Ca's site"}, "method": {"name": "HSE06 supercell at one k-point, with the atoms held where r²SCAN left them after a search in PBEsol, and corrected for its size", "program": "VASP 6.6.1, with our DFT code for the band gap and the permittivities, and pydefect 0.10.1 for the correction"}, "notes": ["Charges from +1 to −1 were calculated, in a supercell of 78 atoms whose images lie 9.8 Å apart. There, at one mean-value k-point, away from Γ, VASP relaxed eleven defect structures with PBEsol, and then, with r²SCAN, the best at each charge that the defect held. A relaxation stops, often at its first step in the second functional, once it is predicted to gain under 4 meV more in the first or 8 meV in the second, and that gain is counted. One that runs out of steps may have up to 50 meV left. The size correction (after Kumagai and Oba) uses a static permittivity of 8.2 to 12.4 by axis.", "This La has its usual valence at a charge of +1, so at −1 the last electrons may be trapped on the host's atoms beside it. Only the nearest neighbours are listed, so longer bonds may be left out.", "The remaining notes are on the crystal's structure and ground state.", "The gap in r²SCAN is typically 20 to 30% too narrow, by our tests."], "caution": "Some of these results are doubtful; see the notes after them.", "structure": {"cell": {"a": 11.143, "b": 5.88, "c": 4.92, "beta": 110.17}, "sites": [["Ca", "4i", 0.2771, 0, 0.8354], ["Ge", "2a", 0, 0, 0], ["Ge", "4h", 0, 0.2642, 0.5], ["O", "4i", 0.0972, 0, 0.4031], ["O", "4i", 0.3948, 0, 0.5387], ["O", "8j", 0.0983, 0.2205, 0.8899]], "relaxed_in": "r²SCAN", "starting_structure": "a calculated one from the Open Quantum Materials Database"}, "values": {"host_band_gap_eV": 5.06, "stable_charges": null, "transition_levels": [{"charges": "+1/-1", "above_valence_band_eV": null, "below_conduction_band_eV": null}]}, "ground_state": {"method": "r²SCAN", "program": "our DFT code", "energy_above_hull_meV_per_atom": 18, "magnetic_order": "none"}, "notes_on_the_results": {"notes": ["VASP then ran HSE06 on three of the defect's structures and on the perfect cell, with the atoms held. Those are the states that were stable in r²SCAN or might become so, with any other spin that lay lowest in PBEsol but that neither of the two could hold, and the hybrid hasn't tested any other charge. The valence-band top is the perfect cell's highest level, moved by r²SCAN's step from its k-point to the true top, and the gap of 5.1 eV is HSE06's by our DFT code.", "As the Fermi level rises through the gap, the defect's charge seems to go from +1 to −1. (+1/−1) isn't settled: at a charge of 0, the study in r²SCAN, with self-interaction taken out, traps its electron, and the hybrid binds it less than that study does, and by under 0.6 eV if at all, on a structure from that study. Whatever that state's energy, the charges +1 and −1 cross 4.75 eV above the valence-band top and 0.30 eV below the conduction-band bottom, so the donor level is at least that deep. The charge of −1 may not be stable at all, since the state at a charge of 0 may lie lower.", "Counting from the valence-band top, the study from r²SCAN's energies, in the same gap, has (+1/0) at 4.57 eV; (0/−1) unsettled at 4.85 eV. That study's energy at a charge of 0 isn't plain r²SCAN's, whose self-interaction tends to spread a carrier. The trapped electron's energy is taken from its orbital, as calculated in the same structure without that carrier. Not all of that study's levels are settled.", "At a charge of +1, it has 6 O at 2.28 to 2.52 Å, where Ca had 6 O at 2.27 to 2.47 Å. At a charge of −1, it has 6 O at 2.32 to 2.49 Å, where Ca had 6 O at 2.27 to 2.47 Å.", "With self-interaction taken out, the study in r²SCAN traps an electron 0.49 eV from the conduction-band bottom, at a charge of 0. Methods can differ by half an eV or more on such a carrier, even on one structure.", "Where La has a partly filled d or f shell, its levels are less sure, since its structures and spins come from semilocal functionals, and a hybrid too can misplace such a shell. At a charge of −1 the extra electrons spread widely from each of the search's usual starting structures that settled in PBEsol, whose conduction band lies too low. So four distorted starting structures were relaxed again at a k-point where that band lies 0.99 eV higher. The lowest structure that kept those electrons localised was relaxed in r²SCAN at the usual k-point, and kept them there too.", "These further numbers aren't settled. A state at a charge of 0 isn't counted, since a carrier is bound less than in r²SCAN with its self-interaction taken out. If it is counted, then by HSE06's own states, at +1, 0 and −1, (+1/0) lies 0.13 eV inside the conduction band.", "HSE06 often makes so wide a gap too narrow, by a few tenths of an eV or, in the widest, by over 2 eV, so levels may lie further from one edge or both than is given, and one just inside the true gap may be missed."], "on_the_method": {"known_error": "Twenty donors' levels were 0.13 eV from measured ones on average, but the eight deeper than 0.1 eV were 0.3 off and the worst 1.2."}}, "run_times": {"this_property": ["Our DFT code, r²SCAN single point (13 atoms, 60 k-points): 5 s on 4 vCPUs (Intel Xeon).", "Our DFT code, HSE06 single point with band energies (13 atoms, 32 k-points, bands at 4 k-points): 42 s on 16 vCPUs (AMD EPYC).", "Our DFT code, r²SCAN single point with band energies (13 atoms, 135 k-points, bands at 4 k-points): 11 s on 4 vCPUs (AMD EPYC).", "Our DFT code, r²SCAN DFPT Γ-point phonons, permittivity and Born charges with their ground state (13 atoms, 60 k-points, further k-points of its own for the field's response): 46 s on 4 vCPUs (Intel Xeon 6975P-C).", "pydefect, finite-size charge corrections, 20 runs: 2 to 4 s each on 4 vCPUs, summing to 47 s.", "Its runs, timed or not, include those on the perfect crystal, and the semilocal search for the defect's structures."]}}